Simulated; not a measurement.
{"formula": "Cu2CdSiTe2S2", "space_group": "Fmm2", "property": "refractive index and optical absorption", "method": {"name": "r²SCAN by independent particles, moved to HSE06's gap, without excitons, local fields, phonons or spin–orbit coupling", "program": "dft", "known_error": "In our tests on 54 crystals with direct gaps over 1.2 eV, it missed the refractive index measured below the gap by 3% on average, while Abbe numbers were about a quarter too high, and absorption near the edge was often only half the measured."}, "notes": ["If p, d or f levels of Te form a band edge, spin–orbit coupling mixes them, which can brighten a weak or forbidden transition, though not one that parity forbids, and can shrink the spread between polarisations.", "The onsets share the error of HSE06's gap. In our tests on 80 compounds of Cu or Ag, HSE06 missed the measured gap by 0.35 eV on average, and was usually too narrow.", "Coordinates of k are in the reciprocal axes of the conventional cell.", "The remaining notes are on the crystal's structure and ground state.", "r²SCAN puts Cu's and Ag's filled d levels too high, so such a compound's gap is typically 0.6 to 1.1 eV too narrow, and can close."], "caution": "Some of these results are doubtful; see the notes after them.", "values": {"refractive_index_at_long_wavelengths": 2.84, "electronic_permittivity": 8.07, "refractive_index_at_589_nm": 3.11, "refractive_index_at_589_nm_by_polarisation": {"along a": 2.99, "along b": 3.13, "along c": 3.21}, "birefringence_at_long_wavelengths": 0.166, "birefringence_at_589_nm": 0.223, "abbe_number": null, "onset_of_direct_absorption_at_1_per_μm_eV": 1.49, "onset_above_band_gap_eV": 0.31, "onset_of_direct_absorption_at_10_per_μm_eV": 2.73, "direct_absorption_at_589_nm_per_μm": 5.4, "efficiency_of_an_ideal_solar_cell_0.5_μm_thick_by_direct_absorption_percent": 24.5}, "structure": {"cell": {"a": 8.194, "b": 8.265, "c": 11.006}, "sites": [["Cu", "8b", 0.25, 0.25, 0], ["Cd", "4a", 0, 0, 0.2079], ["Si", "4a", 0, 0, 0.7114], ["Te", "8c", 0, 0.231, 0.859], ["S", "8d", 0.2143, 0, 0.5947]], "relaxed_in": "r²SCAN", "starting_structure": "a calculated one from the Open Quantum Materials Database"}, "ground_state": {"method": "r²SCAN", "program": "dft", "energy_above_hull_meV_per_atom": 77, "magnetic_order": "none"}, "notes_on_the_results": {"notes": ["Every transition is moved up by 0.56 eV, which makes the least direct gap 1.25 eV, as in HSE06. The band gap in HSE06 is 1.17 eV, and without phonons nothing is absorbed between the two.", "The transition across r²SCAN's least direct gap, at the zone-boundary point k = (1, 0, 0), is forbidden or nearly so: its Kane energy 2|p|²/m is under 0.01 eV. The first transition at that point whose mean Kane energy is 1 eV or more lies 2.13 eV higher.", "Some polarisation reaches 1 per μm at 1.36 eV, and at 1.57 eV all of them do, a spread of 0.20 eV. By axis, it is first reached at 1.36 eV along a, 1.47 eV along b and 1.57 eV along c.", "Up to 8 eV, the mean ε₂, smoothed, has peaks of 10 at 4.2 eV and 9.7 at 5.5 eV.", "Light of 589 nm lies above the direct gap, so the index there is the real part of a complex one, which we haven't tested and which can change fast with the wavelength. The mean index rises by 0.1457 from 656 to 486 nm, for an Abbe number of 14.5, which doesn't count, since the crystal absorbs at or near those wavelengths.", "Sunlight (AM1.5G) offers 41.4 mA/cm² above the band gap of 1.17 eV, of which a film 500 nm thick on a mirror, with no reflection at its front, absorbs 30.6 by direct transitions. With only the radiative loss of a perfect absorber with that gap, a film's efficiency would be 24.5%.", "Spin–orbit coupling, which is left out, narrows the least direct gap by 0.06 eV, and may move the onsets by as much."]}, "run_times": {"this_property": ["HSE06 single point with band energies (8 atoms, 75 k-points, bands at 2 k-points): 38 s on 16 vCPUs (AMD EPYC).", "r²SCAN single point with independent-particle optics, 2 runs (8 atoms, 6×6×6 k-mesh): 30 s (1 k-point for the optics, 13 empty bands) and 4.1 min (36 empty bands) on 4 vCPUs (AMD EPYC).", "Together these used 28 vCPU-minutes."]}}